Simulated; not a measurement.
{"formula": "BaPd(PO4)2", "space_group": "R-3", "property": "electric field gradients and quadrupole couplings", "method": {"name": "r²SCAN", "program": "dft", "known_error": "In our tests on 74 crystals, 83 quadrupole couplings of various elements lay typically 10% from the measured ones, and within 25% four times in five, though small ones can be far off."}, "notes": ["The gradients are for atoms at rest. Vzz is the tensor's principal value of largest size. A coupling is the size of eQVzz/h, for the isotope's tabulated quadrupole moment Q (Stone, IAEA, INDC(NDS)-0833, 2021). A site's number counts its element's sites in the structure's order.", "The remaining notes are on the crystal's structure and ground state.", "In our tests on compounds of Rh, Ir, Pd, Pt or Au with oxygen or a halogen, the gap in r²SCAN was typically 30 to 50% narrower than HSE06's, which may itself be too wide."], "values": {"sites": {"Ba": {"Vzz_1e21_V_per_m2": 12.7, "asymmetry": 0.0, "isotope": "137Ba", "quadrupole_coupling_size_MHz": 72.4, "highest_NQR_line_MHz": 36.2}, "Pd": {"Vzz_1e21_V_per_m2": null}, "P": {"Vzz_1e21_V_per_m2": -1.8, "asymmetry": 0.0}, "O1": {"Vzz_1e21_V_per_m2": 7.16, "asymmetry": 0.0, "Vzz_axis": "along c (towards a neighbouring P)", "isotope": "17O", "quadrupole_coupling_size_MHz": 4.43, "highest_NQR_line_MHz": 1.33}, "O2": {"Vzz_1e21_V_per_m2": 12.8, "asymmetry": 0.77, "Vzz_axis": "at 32° to its shortest bond (to P)", "isotope": "17O", "quadrupole_coupling_size_MHz": 7.94, "highest_NQR_line_MHz": 2.18}}}, "structure": {"cell": {"a": 4.775, "c": 23.017}, "sites": [["Ba", "3a", 0, 0, 0], ["Pd", "3b", 0, 0, 0.5], ["P", "6c", 0, 0, 0.2383], ["O", "6c", 0, 0, 0.3044], ["O", "18f", 0.0143, 0.3653, 0.8853]], "relaxed_in": "r²SCAN", "starting_structure": "a calculated one from the Alexandria database"}, "ground_state": {"method": "r²SCAN", "program": "dft", "energy_above_hull_meV_per_atom": 2, "magnetic_order": "none"}, "notes_on_the_results": {"notes": ["In 10²¹ V/m², Vzz comes out as −2.08 (asymmetry 0.00) at Pd. That isn't given as a value, since it's what is left of large parts that cancel, on which our codes have disagreed.", "By Löwdin's projections, O1's p orbital along the axis of Vzz holds 1.56 electrons, and the two across it 1.74 each on average; O2's p orbital along the axis of Vzz holds 1.47 electrons, and the two across it 1.77 each on average. These counts move charge from anions to cations, so they compare only between sites with like neighbours, and to about 0.03 electron. In our tests such counts followed large changes of a gradient, but not always those of about 10%."]}, "run_times": {"this_property": ["r²SCAN single point with electric field gradients (12 atoms, 256 k-points): 11 s on 4 vCPUs (AMD EPYC).", "r²SCAN single point (12 atoms, 256 k-points): 10 s on 4 vCPUs (AMD EPYC).", "Together these used 84 vCPU-seconds."]}}